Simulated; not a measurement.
{"formula": "Pt2Al3", "space_group": "P-3m1", "property": "relaxed structure and ground state", "method": {"name": "revPBE", "program": "dft", "in_general": "The crystal is relaxed with density functional theory in a plane-wave PAW code, using revPBE, a GGA functional, with spin. DFT starts from a learned potential's guess (PET-MAD or PET-OMat) where that lies near the starting structure, and from the starting structure too where the guess goes far. A few collinear magnetic orders are tried wherever a moment survives, and the relaxation keeps the starting symmetry unless such an order lowers it. All this is at 0 K, for perfectly ordered crystals, without zero-point energy, spin–orbit coupling, a Hubbard U or long-range dispersion forces."}, "structure": {"cell": {"a": 4.259, "c": 5.254}, "sites": [["Pt", "2d", "1/3", "2/3", 0.1672], ["Al", "1a", 0, 0, 0], ["Al", "2d", "1/3", "2/3", 0.647]], "relaxed_in": "revPBE", "starting_structure": "a calculated one from the Materials Project", "before_relaxation": {"space_group": "P-3m1", "cell": {"a": 4.207, "c": 5.189}, "sites": [["Pt", "2d", "1/3", "2/3", 0.1661], ["Al", "1a", 0, 0, 0], ["Al", "2d", "1/3", "2/3", 0.6468]]}}, "values": {"volume_Å3_per_atom": 16.51, "density_g_per_cm3": 9.48, "formation_energy_eV_per_atom": -0.983, "band_gap_eV": 0.0, "magnetic_order": "none"}, "notes_on_the_results": {"notes": ["Relaxed Pt₂Al₃: space group P-3m1, 5 atoms in the primitive cell, 16.51 Å³ per atom, 9.48 g/cm³", "Neighbours: Pt has 8 Al at 2.52 to 2.73 Å and 3 Pt at 3.02 Å. Al1 has 6 Pt at 2.61 Å and 6 Al at 3.08 Å. Al2 has 5 Pt (1 at 2.52, 3 at 2.65 and 1 at 2.73 Å) and 6 Al (3 at 2.90 and 3 at 3.08 Å).", "Formation energy: −0.983 eV per atom, from fcc Pt (space group Fm-3m) and fcc Al (space group Fm-3m).", "Magnetism: no moments. No lower state came from starting with parallel spins.", "Band gap (revPBE): none, so it is a metal. The density of states at the Fermi level, averaged over about 0.1 eV, is 0.18 per eV per atom."]}, "run_times": {"this_calculation": ["revPBE single point, 5 runs (5 atoms): from 3 s (448 k-points, light settings) to 5 s (1,152 k-points) on 4 vCPUs (AMD EPYC), summing to 20 s.", "revPBE relaxation, 2 runs (5 atoms): 6 s (525 k-points, 6 steps) and 7 s (1,152 k-points, 4 steps) on 4 vCPUs (AMD EPYC).", "revPBE single point with band energies (5 atoms, 486 k-points, bands at 330 k-points): 6 s on 4 vCPUs (AMD EPYC).", "Together these used 2.6 vCPU-minutes."]}}